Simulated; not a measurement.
{"formula": "RhPSe", "space_group": "P2_13", "property": "pair of antisites", "of": {"defect": "P and Se on each other's sites", "charge": 0}, "method": {"name": "r²SCAN supercell, relaxed in a fixed cell", "program": "dft", "known_error": "It wasn't checked against measurement; in our tests larger cells changed it by up to 0.52 eV, and may change it by more where the two atoms aren't neighbours or leave their sites."}, "notes": ["Two nearby atoms of unlike elements, from among P and Se, were exchanged in a supercell of 72 atoms that repeats every 10.1 Å, and all atoms were relaxed in the fixed cell.", "Only the neutral defect was calculated, though in a crystal with a gap a charged one may cost less.", "The remaining notes are on the crystal's structure and ground state.", "A real form can lie above another if it is made at high pressure or temperature. DFT can also misrank two forms, as r²SCAN puts rutile above anatase, and hcp Co above bcc.", "The gap in r²SCAN is typically 20 to 30% too narrow, by our tests."], "caution": "Some of these results are doubtful; see the notes after them.", "values": {"energy_to_exchange_two_nearby_atoms_eV": 0.34}, "structure": {"cell": {"a": 5.826}, "sites": [["Rh", "4a", 0.0138, 0.0138, 0.0138], ["P", "4a", 0.6135, 0.6135, 0.6135], ["Se", "4a", 0.3847, 0.3847, 0.3847]], "relaxed_in": "r²SCAN", "starting_structure": "a calculated one from the Materials Project"}, "ground_state": {"method": "r²SCAN", "program": "dft", "energy_above_hull_meV_per_atom": 20, "magnetic_order": "none"}, "notes_on_the_results": {"notes": ["The pair is P–Se (2.31 Å), whose exchange takes 0.34 eV.", "The mean distance to the atoms that were nearest to each site goes from 2.35 to 2.43 Å with Se on P's site (3 Rh and 1 P) and from 2.46 to 2.39 Å with P on Se's site (3 Rh and 1 Se).", "The crystal's gap in r²SCAN is 1.37 eV, and the swap leaves no level deep in it, and no free electrons or holes.", "A learned potential (PET-OMat) gave DFT its first guess, and found no other low minimum by pushing the atoms around this pair, leaving aside any in which it goes back. The relaxation kept any symmetry that the pair has, which may be all that stops its atoms from going back.", "The remaining notes are on the crystal's structure and ground state.", "The crystal lies 20 meV per atom above another structure of this formula, one from Alexandria in space group Pca2_1."]}, "run_times": {"this_property": ["The learned potential PET-OMat, relaxations of a supercell with an antisite pair (72 atoms, 1 defect position): 25 s on 16 vCPUs (Intel Xeon).", "r²SCAN relaxation in a fixed cell, 2 runs (72 atoms, 9 k-points, 4 steps): 59 to 69 s each on 16 vCPUs (Intel Xeon).", "r²SCAN single point, 3 runs (72 atoms): from 47 s (16 k-points) to 1.9 min (9 k-points, spin-polarised) on 16 vCPUs (Intel Xeon), summing to 3.7 min.", "r²SCAN single point, 2 runs (12 atoms): 13 s (54 k-points) and 25 s (96 k-points) on 4 vCPUs (Intel Xeon).", "Together these used 1.7 vCPU-hours.", "Its runs, timed or not, include those on the perfect crystal."]}}